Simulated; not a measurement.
{"formula": "La3YS4", "space_group": "Cmmm", "property": "optical response and colour of a metal", "method": {"name": "r²SCAN", "program": "dft", "known_error": "In our tests on 21 metals, its reflectance near 633 nm missed the measured one by 4 percentage points in the median, but by 19 to 28 in copper, TiN and AuAl₂, and in an earlier test by 38 in VN."}, "notes": ["The spectrum is that of independent particles, without local fields or spin–orbit coupling. The free electrons' damping isn't calculated, but taken as 0.1 eV. The transitions between bands are smeared by 0.1 eV, and their lifetimes, which would smooth peaks and dips, are left out.", "A reflectance is a flat surface's at normal incidence, and the colour is that of its mirror reflection in daylight. They and ε are means over polarisations. The film is free-standing and has that mean ε, and the sunlight is AM1.5G. The sphere is far smaller than the wavelength, and a value for a range is a mean over photon energy.", "r²SCAN misplaces the f levels of La, so the transitions from or to them are unreliable.", "The lowest plasmon is taken as the first energy at which ε₁ rises through zero with an ε₂ under 2, or under 5 if that zero is sharp. The strongest peak of energy loss can lie far higher. Over 8 eV ε₁ often grazes zero, so the plasmon can be many eV wide, and another zero could have counted. Its energy hasn't been tested against measurement."], "values": {"unscreened_plasma_energy_of_free_electrons_eV": 5.31, "polarisation_of_plasmon_and_onset": "none, as they are those of the mean ε", "lowest_plasmon_eV": 12.01, "interband_onset_eV": null, "reflectance_percent": {"450 nm": 25, "550 nm": 33, "633 nm": 65, "650 nm": 69}, "permittivity_at_633_nm": {"ε1": -3.6, "ε2": 2.2}, "interband_ε2": {"0.5 eV": 18, "0.75 eV": 6.6, "1 eV": 3.5, "1.25 eV": 2.2, "1.5 eV": 1.8, "2 eV": 1.9, "3 eV": 1.9, "5 eV": 4.0}, "plasmonic_quality_−ε1/ε2_at_633_nm": 1.6, "colour_CIELAB": {"L*": 69, "a*": 19, "b*": 20, "C*": 28}, "sunlight_absorbed_by_an_opaque_piece_percent": 34, "daylight_through_a_10_nm_film_percent": 74, "width_of_hyperbolic_range_eV": 0.0, "absorption_of_a_small_sphere_in_water_um2_per_um3": {"400 to 700 nm": 52, "700 to 1350 nm": 8.0}, "mean_interband_ε2_from_800_to_2500_nm": 5.0}, "structure": {"cell": {"a": 8.224, "b": 11.607, "c": 4.093}, "sites": [["La", "2a", 0, 0, 0], ["La", "4f", 0.25, 0.25, 0.5], ["Y", "2b", 0.5, 0, 0], ["S", "4h", 0.2655, 0, 0.5], ["S", "4i", 0, 0.258, 0]], "relaxed_in": "r²SCAN", "starting_structure": "a calculated one from the Alexandria database"}, "ground_state": {"method": "r²SCAN", "program": "dft", "energy_above_hull_meV_per_atom": 11, "magnetic_order": "none"}, "notes_on_the_results": {"notes": ["The mean ε₁ first rises through zero at 2.88 eV, but with an ε₂ of 2.3 that is too damped to count as a plasmon. With such a loss a zero counts only if its width is under a fifth of its energy, and this one's width is 2.01 eV. The lowest zero that is sharp, or has little loss, is the plasmon at 12.01 eV.", "Up to 8 eV, the mean ε₂ of the transitions between bands has local peaks of 3.1 at 2.5 eV and 8.6 at 6.4 eV. It is already over 1 at 0.3 eV, the lowest energy that is looked at, so no onset is given. But it falls under 1 higher up. Counting only energies below 5 eV, it stays there longest from 3.46 eV, and that stretch ends at 3.83 eV. A clear window, in which it stays under 1 just above the plasmon, is looked for only where the plasmon lies under 5 eV.", "At 633 nm, depending on the polarisation, it reflects 67% along a, 65% along b and 63% along c, a contrast of 4 points.", "Between 0.5 and 5 eV, a small sphere of it in water absorbs with its most prominent peak at 1.98 eV, where its cross-section for each volume is 96 μm² per μm³ and ε is −3.4 + 2.0i. The sphere's plasmon needs ε₁ near −3.5 and a small ε₂.", "From 2.79 eV to 2.92 eV, ε₁ is negative for one polarisation and positive for another. But to count as hyperbolic it has to be larger in size than ε₂ in both, and no such range is 0.05 eV wide. Within that stretch it comes nearest at 2.88 eV, where ε is 0.14 + 2.4i along a, −0.12 + 2.2i along b and −0.02 + 2.4i along c."]}, "run_times": {"this_property": ["r²SCAN single point with independent-particle optics (8 atoms, 324 k-points, 132 bands, k·p interpolation between the k-points): 2.5 min on 4 vCPUs (AMD EPYC)."]}}